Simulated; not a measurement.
{"formula": "SbS", "space_group": "P-3m1", "property": "vacancy", "of": {"defect": "S vacancy", "charge": 0}, "method": {"name": "r²SCAN+rVV10 supercell, relaxed in a fixed cell", "program": "dft", "known_error": "In 25 pure metals the vacancy's energy was 0.3 eV from the measured one on average and up to 1.1 eV off; no alloy or metallic compound was checked, and of magnetic compounds only two oxides, whose O vacancies were 0.3 and 0.9 eV too high."}, "notes": ["An element's sites are numbered in the order in which the structure lists them.", "The values leave out spin–orbit coupling."], "caution": "The crystal's structure or ground state is in some doubt; see the notes after the results.", "structure": {"cell": {"a": 3.955, "c": 22.839}, "sites": [["Sb", "2c", 0, 0, 0.1216], ["Sb", "2d", "1/3", "2/3", 0.2769], ["Sb", "2d", "1/3", "2/3", 0.5365], ["S", "2c", 0, 0, 0.3389], ["S", "2d", "1/3", "2/3", 0.0609], ["S", "2d", "1/3", "2/3", 0.8001]], "relaxed_in": "r²SCAN+rVV10", "starting_structure": "a calculated one from the Alexandria database"}, "values": {"formation_energy_with_its_atom_put_in_its_element_eV": null, "element_as": null, "change_of_net_moment_muB": null}, "ground_state": {"method": "r²SCAN+rVV10", "program": "dft", "energy_above_hull_meV_per_atom": 79, "magnetic_order": "none"}, "notes_on_the_results": {"notes": ["Its energy isn't settled. The crystal itself has a lower form, into which the defect lets it relax. With the atom put back, the supercell of 84 atoms relaxes to 3 meV per atom under the crystal, or 0.27 eV in all. There S has moved furthest, by 0.35 Å, and to within 0.1 Å the space group is P1. In a metal, so small a gain may come from the sampling of k-points. In a supercell of 84 atoms that repeats every 10.5 Å, the calculation gave 0.73 eV for the vacancy on S3, against orthorhombic S₈ (space group Fddd). The vacancy is set against the supercell relaxed without it, which lies 0.27 eV under the undistorted crystal. A lone vacancy's energy in this crystal may be very different, so nothing here counts as a value. A learned potential (PET-OMat) gave DFT its first guess.", "The remaining notes are on the crystal's structure and ground state.", "Another structure of this formula, one built by analogy with a form of AsS, in space group C2/c, made of separate Sb₄S₄ molecules, lies 52 meV per atom below the crystal.", "The ground state's bands, in r²SCAN+rVV10, touch or overlap only slightly, and that functional can close a real gap."]}, "run_times": {"this_property": ["The learned potential PET-OMat, relaxations of a supercell with a vacancy (83 atoms, 3 defect positions): 97 s on 16 vCPUs (AMD EPYC).", "r²SCAN+rVV10 relaxation in a fixed cell, 10 runs (12 k-points): from 3.0 min (83 atoms, 12 steps) to 6.7 min (83 atoms, 22 steps) on 16 vCPUs (AMD EPYC), summing to 44 min.", "r²SCAN+rVV10 single point, 2 runs (12 atoms): 21 s (84 k-points) and 3.0 min (672 k-points) on 4 vCPUs (Intel Xeon).", "r²SCAN+rVV10 single point, 6 runs: from 58 s (83 atoms, 12 k-points) to 6.4 min (83 atoms, 96 k-points) on 16 vCPUs (AMD EPYC), summing to 21 min.", "Together these used 18 vCPU-hours.", "Its runs, timed or not, include those on the perfect crystal, but not any shared ones behind its element's energy."]}}